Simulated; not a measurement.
{"formula": "Cs", "space_group": "I4/mmm", "property": "electric field gradients and quadrupole couplings", "method": {"name": "r²SCAN", "program": "dft", "known_error": "In our tests on 74 crystals, 83 quadrupole couplings of various elements lay typically 10% from the measured ones, and within 25% four times in five, though small ones can be far off."}, "notes": ["The gradients are for atoms at rest. Vzz is the tensor's principal value of largest size. A coupling is the size of eQVzz/h, for the isotope's tabulated quadrupole moment Q (Stone, IAEA, INDC(NDS)-0833, 2021)."], "caution": "The crystal's structure or ground state is in some doubt; see the notes after the results.", "values": {"sites": {"Cs": {"Vzz_1e21_V_per_m2": 0.13, "asymmetry": 0.09, "Vzz_axis": "along c", "isotope": "133Cs", "quadrupole_coupling_size_MHz": 0.011, "highest_NQR_line_MHz": 0.002}}}, "structure": {"cell": {"a": 5.74, "c": 7.546}, "sites": [["Cs", "2a", 0, 0, 0]], "relaxed_in": "r²SCAN", "starting_structure": "a calculated one from the Materials Project"}, "ground_state": {"method": "r²SCAN", "program": "dft", "energy_above_hull_meV_per_atom": 0, "magnetic_order": "none"}, "notes_on_the_results": {"notes": ["The remaining notes are on the crystal's structure and ground state.", "The crystal's relaxation moved far from the starting structure.", "The crystal's relaxation began in space group Cmce with 8 atoms in the primitive cell, and ended within 0.03 Å of the higher symmetry of space group I4/mmm."]}, "run_times": {"this_property": ["r²SCAN single point with electric field gradients, 2 runs (8 atoms): 16 s (192 k-points) and 46 s (392 k-points) on 16 vCPUs (Intel Xeon)."]}}